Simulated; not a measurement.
{"formula": "Ag3FeV2O8", "space_group": "C2/c", "property": "altermagnetism and spin splitting", "method": {"name": "r²SCAN+U (U = 2.5 eV on Fe and 1 eV on V)", "program": "dft", "known_error": "Its classing of a given order agreed with a second analysis for all 137 antiferromagnets in our tests, so it is as sure as the calculated order and structure."}, "notes": ["These values belong to the calculated collinear order, which may well not be the real one, and another order would have others.", "The remaining notes are on the crystal's structure and ground state.", "In our tests on oxides, the gap in r²SCAN with a U missed measured ones by 0.5 eV on average, and was about as often too wide as too narrow.", "r²SCAN+U can choose the wrong magnetic order, or give one to a crystal that really has none."], "values": {"is_altermagnet": false, "largest_spin_moment_within_a_sphere_μB": 4.0, "best_other_order_less_best_altermagnet_meV_per_magnetic_atom": -2.8}, "structure": {"cell": {"a": 9.834, "b": 5.068, "c": 14.479, "beta": 95.15}, "sites": [["Ag", "4e", 0, 0.0375, 0.25], ["Ag", "8f", 0.1575, 0.444, 0.6484], ["Fe", "4a", 0, 0, 0], ["V", "8f", 0.1674, 0.4645, 0.8972], ["O", "8f", 0.0562, 0.1914, 0.8851], ["O", "8f", 0.1094, 0.3227, 0.4751], ["O", "8f", 0.1658, 0.1398, 0.0734], ["O", "8f", 0.1647, 0.3708, 0.2952]], "relaxed_in": "r²SCAN+U (U = 2.5 eV on Fe and 1 eV on V)", "starting_structure": "a measured one from the Crystallography Open Database"}, "ground_state": {"method": "r²SCAN+U", "program": "dft", "energy_above_hull_meV_per_atom": 0, "magnetic_order": "antiferromagnetic"}, "notes_on_the_results": {"notes": ["In the calculated order, spins are opposed in all of the Fe–Fe pairs at 5.07 Å and in half at 5.53 Å. The real crystal's pattern can be another.", "It isn't an altermagnet, since a translation takes one spin's atoms to the other's, which makes the two spins' bands the same at every k-point. Of the orders that were searched, the best altermagnet lies 2.8 meV per Fe higher. That compares the best order of each sort on the structure and k-points of the search's rougher runs, and so leaves out what each gains by relaxing."]}}